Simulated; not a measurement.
{"material": "amorphous Hf₀.₆Sc₀.₄O₁.₈ on GaN", "family": "amorphous insulators on GaN and silicon carbide", "design": {"channel": "GaN", "host": "Hf", "guest": "Sc", "share": 0.4, "nitrogen": 0}, "what": "one periodic stack of amorphous Hf₀.₆Sc₀.₄O₁.₈ and GaN(0001), with two interfaces", "formula": "Ga120Hf24Sc16H18N120O81", "method": "Quenched from the melt with the learned potential PET-MAD, and partly relaxed in r²SCAN with the channel's inner planes held. The barriers use this stack's line-up, HSE06 edges for the channel, and dielectric-dependent PBE0 edges for the vibrating glass. The channel is two mirrored halves, whose backs are capped with hydrogen and face each other across a gap.", "check_against_measurements": {"summary": "Barriers for holes were compared with 18 photoemission values from three groups, mostly of simple oxides on GaN. A change of insulator within one group's values was 0.63 eV off, against 1.03 eV for predicting no change, but among the metal oxides alone it was hardly better than predicting no change. Barriers for electrons failed the same check (1.6 eV off, no better than no change), and oxynitrides, the interface's own dipole and the other properties are unchecked.", "properties": {"barrier for holes": {"bar": "missed, with an error in a change of 0.63 eV, where 0.5 was allowed and predicting no change gives 1.03", "least_change_taken_as_resolved": "0.65 eV"}}, "failed": {"barrier for electrons": "an error in a change of 1.63 eV, against a bar of 0.50 and 1.60 for predicting no change"}}, "caveats": ["The hybrid's gaps of these glasses can miss those of real films by about 2 eV either way. Silica's is 9.9 eV against a measured 8.9 (Afanas'ev and Stesmans, 2000), and MgO's barriers on GaN are 2.3 eV for holes and 0.1 for electrons, against a measured 1.2 and 2.8 (Supardan and colleagues, 2019)."], "caution": "Some of these results are doubtful; see the notes after them.", "against_photoemission": "This very pair wasn't compared. In the check's HfO₂ on GaN, the barrier for holes is 0.31 eV above the median of 2 series of measurements (whose values span 1.3 eV). This design may miss by another amount.", "quench_ps": 13.8, "barriers_ev": {"electrons": 2.127, "holes": 0.795}, "r2scan_gap_at_one_k_point_ev": 1.93, "largest_force_left_ev_angstrom": 0.096, "structure_from_learned_potential": {"lattice_angstrom": [[9.567, 5.524, 0.0], [-9.567, 5.524, 0.0], [0.0, 0.0, 46.684]], "sites_fractional": [["Ga", 0.9957, 0.4939, 0.6034], ["Ga", 0.1635, 0.8312, 0.598], ["Ga", 0.9969, 0.9981, 0.6015], ["Ga", 0.1674, 0.3352, 0.6026], ["Ga", 0.3375, 0.6668, 0.5957], ["Ga", 0.3328, 0.1673, 0.603], ["Ga", 0.5004, 0.498, 0.6008], ["Ga", 0.664, 0.8312, 0.6007], ["Ga", 0.4989, 0.9985, 0.6002], ["Ga", 0.6639, 0.3317, 0.6023], ["Ga", 0.832, 0.6643, 0.6011], ["Ga", 0.8311, 0.1641, 0.602], ["N", 0.1626, 0.6611, 0.5873], ["N", 0.3322, 0.0004, 0.5874], ["N", 0.1649, 0.1664, 0.5889], ["N", 0.3335, 0.4962, 0.5863], ["N", 0.5033, 0.8377, 0.585], ["N", 0.5002, 0.3316, 0.5873], ["N", 0.6663, 0.6648, 0.5875], ["N", 0.8327, 0.0004, 0.5873], ["N", 0.6661, 0.1667, 0.5883], ["N", 0.8312, 0.4964, 0.5879], ["N", 0.9973, 0.8323, 0.5868], ["N", 0.9982, 0.3299, 0.5882], ["Ga", 0.1647, 0.6649, 0.5451], ["Ga", 0.3338, 0.0011, 0.5454], ["Ga", 0.1666, 0.1668, 0.5464], ["Ga", 0.3332, 0.498, 0.5448], ["Ga", 0.5017, 0.8351, 0.5442], ["Ga", 0.5003, 0.3329, 0.5457], ["Ga", 0.6666, 0.6663, 0.5456], ["Ga", 0.8336, 0.0005, 0.5457], ["Ga", 0.6672, 0.1673, 0.5458], ["Ga", 0.833, 0.4992, 0.546], ["Ga", 0.9988, 0.8334, 0.5451], ["Ga", 0.9999, 0.3329, 0.5461], ["N", 0.0, 0.5, 0.5317], ["N", 0.1667, 0.8333, 0.5317], ["N", 0.0, 0.0, 0.5317], ["N", 0.1667, 0.3333, 0.5317], ["N", 0.3333, 0.6667, 0.5317], ["N", 0.3333, 0.1667, 0.5317], ["N", 0.5, 0.5, 0.5317], ["N", 0.6667, 0.8333, 0.5317], ["N", 0.5, 0.0, 0.5317], ["N", 0.6667, 0.3333, 0.5317], ["N", 0.8333, 0.6667, 0.5317], ["N", 0.8333, 0.1667, 0.5317], ["Ga", 0.0, 0.5, 0.4897], ["Ga", 0.1667, 0.8333, 0.4897], ["Ga", 0.0, 0.0, 0.4897], ["Ga", 0.1667, 0.3333, 0.4897], ["Ga", 0.3333, 0.6667, 0.4897], ["Ga", 0.3333, 0.1667, 0.4897], ["Ga", 0.5, 0.5, 0.4897], ["Ga", 0.6667, 0.8333, 0.4897], ["Ga", 0.5, 0.0, 0.4897], ["Ga", 0.6667, 0.3333, 0.4897], ["Ga", 0.8333, 0.6667, 0.4897], ["Ga", 0.8333, 0.1667, 0.4897], ["N", 0.1667, 0.6667, 0.476], ["N", 0.3333, 1.0, 0.476], ["N", 0.1667, 0.1667, 0.476], ["N", 0.3333, 0.5, 0.476], ["N", 0.5, 0.8333, 0.476], ["N", 0.5, 0.3333, 0.476], ["N", 0.6667, 0.6667, 0.476], ["N", 0.8333, 1.0, 0.476], ["N", 0.6667, 0.1667, 0.476], ["N", 0.8333, 0.5, 0.476], ["N", 0.0, 0.8333, 0.476], ["N", 1.0, 0.3333, 0.476], ["Ga", 0.1667, 0.6667, 0.4341], ["Ga", 0.3333, 1.0, 0.4341], ["Ga", 0.1667, 0.1667, 0.4341], ["Ga", 0.3333, 0.5, 0.4341], ["Ga", 0.5, 0.8333, 0.4341], ["Ga", 0.5, 0.3333, 0.4341], ["Ga", 0.6667, 0.6667, 0.4341], ["Ga", 0.8333, 1.0, 0.4341], ["Ga", 0.6667, 0.1667, 0.4341], ["Ga", 0.8333, 0.5, 0.4341], ["Ga", 0.0, 0.8333, 0.4341], ["Ga", 1.0, 0.3333, 0.4341], ["N", 0.0, 0.5, 0.4204], ["N", 0.1667, 0.8333, 0.4204], ["N", 0.0, 0.0, 0.4204], ["N", 0.1667, 0.3333, 0.4204], ["N", 0.3333, 0.6667, 0.4204], ["N", 0.3333, 0.1667, 0.4204], ["N", 0.5, 0.5, 0.4204], ["N", 0.6667, 0.8333, 0.4204], ["N", 0.5, 0.0, 0.4204], ["N", 0.6667, 0.3333, 0.4204], ["N", 0.8333, 0.6667, 0.4204], ["N", 0.8333, 0.1667, 0.4204], ["Ga", 0.0, 0.5, 0.3785], ["Ga", 0.1667, 0.8333, 0.3785], ["Ga", 0.0, 0.0, 0.3785], ["Ga", 0.1667, 0.3333, 0.3785], ["Ga", 0.3333, 0.6667, 0.3785], ["Ga", 0.3333, 0.1667, 0.3785], ["Ga", 0.5, 0.5, 0.3785], ["Ga", 0.6667, 0.8333, 0.3785], ["Ga", 0.5, 0.0, 0.3785], ["Ga", 0.6667, 0.3333, 0.3785], ["Ga", 0.8333, 0.6667, 0.3785], ["Ga", 0.8333, 0.1667, 0.3785], ["N", 0.1667, 0.6667, 0.3648], ["N", 0.3333, 1.0, 0.3648], ["N", 0.1667, 0.1667, 0.3648], ["N", 0.3333, 0.5, 0.3648], ["N", 0.5, 0.8333, 0.3648], ["N", 0.5, 0.3333, 0.3648], ["N", 0.6667, 0.6667, 0.3648], ["N", 0.8333, 1.0, 0.3648], ["N", 0.6667, 0.1667, 0.3648], ["N", 0.8333, 0.5, 0.3648], ["N", 0.0, 0.8333, 0.3648], ["N", 1.0, 0.3333, 0.3648], ["H", 0.3333, 1.0, 0.3429], ["H", 0.1667, 0.1667, 0.3429], ["H", 0.3333, 0.5, 0.3429], ["H", 0.5, 0.8333, 0.3429], ["H", 0.6667, 0.6667, 0.3429], ["H", 0.6667, 0.1667, 0.3429], ["H", 0.8333, 0.5, 0.3429], ["H", 0.0, 0.8333, 0.3429], ["H", 1.0, 0.3333, 0.3429], ["Ga", 0.0064, 0.5003, 0.0063], ["Ga", 0.1742, 0.832, 0.9965], ["Ga", 0.0057, 0.0035, 0.0004], ["Ga", 0.1734, 0.3325, 0.9997], ["Ga", 0.3447, 0.6718, 0.0006], ["Ga", 0.333, 0.1636, 0.9986], ["Ga", 0.5027, 0.5036, 0.0001], ["Ga", 0.673, 0.8354, 0.9998], ["Ga", 0.5044, 0.0007, 0.0004], ["Ga", 0.6674, 0.3326, 0.0069], ["Ga", 0.8382, 0.6728, 0.0003], ["Ga", 0.8359, 0.1649, 0.9995], ["N", 0.1729, 0.6676, 0.0133], ["N", 0.3354, 0.9976, 0.0129], ["N", 0.17, 0.1677, 0.0146], ["N", 0.3356, 0.5014, 0.0144], ["N", 0.5075, 0.8362, 0.0149], ["N", 0.5013, 0.334, 0.0134], ["N", 0.671, 0.6678, 0.0145], ["N", 0.8379, 0.0007, 0.0144], ["N", 0.6718, 0.1691, 0.0144], ["N", 0.8376, 0.5016, 0.0131], ["N", 0.0091, 0.8356, 0.0131], ["N", 0.0045, 0.333, 0.0135], ["Ga", 0.1698, 0.6696, 0.056], ["Ga", 0.3331, 0.9994, 0.0548], ["Ga", 0.1668, 0.1665, 0.0557], ["Ga", 0.3334, 0.5002, 0.0556], ["Ga", 0.5016, 0.8336, 0.0559], ["Ga", 0.4976, 0.3332, 0.056], ["Ga", 0.6668, 0.6674, 0.0557], ["Ga", 0.8338, 0.9992, 0.0556], ["Ga", 0.6671, 0.1648, 0.0564], ["Ga", 0.834, 0.5018, 0.0569], ["Ga", 0.0024, 0.8347, 0.055], ["Ga", 0.0008, 0.3313, 0.056], ["N", 0.0, 0.5, 0.0693], ["N", 0.1667, 0.8333, 0.0693], ["N", 0.0, 0.0, 0.0693], ["N", 0.1667, 0.3333, 0.0693], ["N", 0.3333, 0.6667, 0.0693], ["N", 0.3333, 0.1667, 0.0693], ["N", 0.5, 0.5, 0.0693], ["N", 0.6667, 0.8333, 0.0693], ["N", 0.5, 0.0, 0.0693], ["N", 0.6667, 0.3333, 0.0693], ["N", 0.8333, 0.6667, 0.0693], ["N", 0.8333, 0.1667, 0.0693], ["Ga", 0.0, 0.5, 0.1113], ["Ga", 0.1667, 0.8333, 0.1113], ["Ga", 0.0, 0.0, 0.1113], ["Ga", 0.1667, 0.3333, 0.1113], ["Ga", 0.3333, 0.6667, 0.1113], ["Ga", 0.3333, 0.1667, 0.1113], ["Ga", 0.5, 0.5, 0.1113], ["Ga", 0.6667, 0.8333, 0.1113], ["Ga", 0.5, 0.0, 0.1113], ["Ga", 0.6667, 0.3333, 0.1113], ["Ga", 0.8333, 0.6667, 0.1113], ["Ga", 0.8333, 0.1667, 0.1113], ["N", 0.1667, 0.6667, 0.125], ["N", 0.3333, 1.0, 0.125], ["N", 0.1667, 0.1667, 0.125], ["N", 0.3333, 0.5, 0.125], ["N", 0.5, 0.8333, 0.125], ["N", 0.5, 0.3333, 0.125], ["N", 0.6667, 0.6667, 0.125], ["N", 0.8333, 1.0, 0.125], ["N", 0.6667, 0.1667, 0.125], ["N", 0.8333, 0.5, 0.125], ["N", 0.0, 0.8333, 0.125], ["N", 1.0, 0.3333, 0.125], ["Ga", 0.1667, 0.6667, 0.1669], ["Ga", 0.3333, 1.0, 0.1669], ["Ga", 0.1667, 0.1667, 0.1669], ["Ga", 0.3333, 0.5, 0.1669], ["Ga", 0.5, 0.8333, 0.1669], ["Ga", 0.5, 0.3333, 0.1669], ["Ga", 0.6667, 0.6667, 0.1669], ["Ga", 0.8333, 1.0, 0.1669], ["Ga", 0.6667, 0.1667, 0.1669], ["Ga", 0.8333, 0.5, 0.1669], ["Ga", 0.0, 0.8333, 0.1669], ["Ga", 1.0, 0.3333, 0.1669], ["N", 0.0, 0.5, 0.1806], ["N", 0.1667, 0.8333, 0.1806], ["N", 0.0, 0.0, 0.1806], ["N", 0.1667, 0.3333, 0.1806], ["N", 0.3333, 0.6667, 0.1806], ["N", 0.3333, 0.1667, 0.1806], ["N", 0.5, 0.5, 0.1806], ["N", 0.6667, 0.8333, 0.1806], ["N", 0.5, 0.0, 0.1806], ["N", 0.6667, 0.3333, 0.1806], ["N", 0.8333, 0.6667, 0.1806], ["N", 0.8333, 0.1667, 0.1806], ["Ga", 0.0, 0.5, 0.2225], ["Ga", 0.1667, 0.8333, 0.2225], ["Ga", 0.0, 0.0, 0.2225], ["Ga", 0.1667, 0.3333, 0.2225], ["Ga", 0.3333, 0.6667, 0.2225], ["Ga", 0.3333, 0.1667, 0.2225], ["Ga", 0.5, 0.5, 0.2225], ["Ga", 0.6667, 0.8333, 0.2225], ["Ga", 0.5, 0.0, 0.2225], ["Ga", 0.6667, 0.3333, 0.2225], ["Ga", 0.8333, 0.6667, 0.2225], ["Ga", 0.8333, 0.1667, 0.2225], ["N", 0.1667, 0.6667, 0.2362], ["N", 0.3333, 1.0, 0.2362], ["N", 0.1667, 0.1667, 0.2362], ["N", 0.3333, 0.5, 0.2362], ["N", 0.5, 0.8333, 0.2362], ["N", 0.5, 0.3333, 0.2362], ["N", 0.6667, 0.6667, 0.2362], ["N", 0.8333, 1.0, 0.2362], ["N", 0.6667, 0.1667, 0.2362], ["N", 0.8333, 0.5, 0.2362], ["N", 0.0, 0.8333, 0.2362], ["N", 1.0, 0.3333, 0.2362], ["H", 0.3333, 1.0, 0.2581], ["H", 0.1667, 0.1667, 0.2581], ["H", 0.3333, 0.5, 0.2581], ["H", 0.5, 0.8333, 0.2581], ["H", 0.6667, 0.6667, 0.2581], ["H", 0.6667, 0.1667, 0.2581], ["H", 0.8333, 0.5, 0.2581], ["H", 0.0, 0.8333, 0.2581], ["H", 1.0, 0.3333, 0.2581], ["O", 0.8951, 0.9335, 0.8514], ["O", 0.1741, 0.3746, 0.6417], ["Sc", 0.4168, 0.8917, 0.8658], ["O", 0.3238, 0.6575, 0.7369], ["O", 0.0868, 0.4135, 0.7115], ["Sc", 0.3119, 0.203, 0.7712], ["Hf", 0.9824, 0.8002, 0.7597], ["O", 0.6889, 0.8443, 0.96], ["O", 0.1634, 0.9675, 0.6897], ["O", 0.9585, 0.1211, 0.796], ["Sc", 0.0128, 0.8355, 0.9405], ["O", 0.6628, 0.4959, 0.6892], ["O", 0.751, 0.3453, 0.7648], ["O", 0.374, 0.6921, 0.9614], ["Hf", 0.8096, 0.9719, 0.6653], ["Sc", 0.5327, 0.8087, 0.8114], ["Hf", 0.5034, 0.4995, 0.8841], ["Hf", 0.6403, 0.1455, 0.6675], ["O", 0.8494, 0.164, 0.9616], ["O", 0.6501, 0.9845, 0.7912], ["O", 0.3802, 0.6955, 0.634], ["O", 0.4854, 0.366, 0.7933], ["O", 0.1722, 0.8447, 0.7412], ["O", 0.3911, 0.8662, 0.9097], ["O", 0.8581, 0.8453, 0.6905], ["O", 0.2287, 0.2343, 0.8133], ["Hf", 0.9001, 0.341, 0.7311], ["O", 0.2361, 0.3373, 0.7588], ["Sc", 0.2225, 0.5974, 0.8374], ["O", 0.9742, 0.9701, 0.6411], ["O", 0.3656, 0.5401, 0.8553], ["O", 0.8123, 0.3132, 0.6901], ["Sc", 0.6769, 0.6575, 0.7121], ["O", 0.3424, 0.3845, 0.6906], ["Hf", 0.3159, 0.8047, 0.6565], ["O", 0.9906, 0.3594, 0.7695], ["O", 0.6425, 0.5093, 0.9102], ["O", 0.3165, 0.1586, 0.9609], ["O", 0.5002, 0.6688, 0.6968], ["O", 0.0116, 0.0083, 0.9604], ["O", 0.9573, 0.7302, 0.8476], ["Hf", 0.9432, 0.5029, 0.7879], ["O", 0.288, 0.523, 0.8024], ["Sc", 0.7177, 0.8549, 0.8766], ["Hf", 0.4761, 0.3367, 0.6677], ["Hf", 0.2033, 0.1794, 0.9306], ["O", 0.8422, 0.6823, 0.9616], ["O", 0.8819, 0.8422, 0.7957], ["O", 0.7905, 0.6437, 0.747], ["O", 0.6561, 0.8306, 0.7423], ["Sc", 0.6765, 0.6521, 0.9372], ["O", 0.7723, 0.1335, 0.7441], ["O", 0.9636, 0.4588, 0.6422], ["Sc", 0.012, 0.3335, 0.6676], ["Sc", 0.1459, 0.6517, 0.715], ["O", 0.8587, 0.8502, 0.9096], ["O", 0.1555, 0.9865, 0.7862], ["O", 0.652, 0.3206, 0.6437], ["Hf", 0.3742, 0.158, 0.8365], ["O", 0.6704, 0.6621, 0.8615], ["O", 0.9727, 0.146, 0.6878], ["O", 0.2003, 0.3392, 0.961], ["O", 0.5309, 0.0005, 0.9628], ["Hf", 0.79, 0.687, 0.8259], ["Sc", 0.3533, 0.5387, 0.6605], ["Hf", 0.3279, 0.5109, 0.9375], ["Sc", 0.2718, 0.8789, 0.7838], ["O", 0.4928, 0.2247, 0.7493], ["O", 0.5158, 0.5076, 0.7401], ["O", 0.6927, 0.9685, 0.9093], ["O", 0.5097, 0.6626, 0.9128], ["O", 0.3553, 0.8702, 0.6972], ["O", 0.3495, 0.1927, 0.6413], ["O", 0.7731, 0.5286, 0.8013], ["Hf", 0.3408, 0.0333, 0.7182], ["O", 0.2412, 0.1317, 0.7317], ["O", 0.5876, 0.6561, 0.8083], ["O", 0.4516, 0.0788, 0.8612], ["O", 0.2303, 0.6193, 0.6779], ["O", 0.3359, 0.3657, 0.9106], ["O", 0.1766, 0.5381, 0.9215], ["Hf", 0.6331, 0.4428, 0.7633], ["O", 0.3435, 0.7952, 0.8165], ["O", 0.5753, 0.8672, 0.8518], ["O", 0.0618, 0.7135, 0.7894], ["O", 0.856, 0.6588, 0.6403], ["Hf", 0.4193, 0.473, 0.8193], ["O", 0.0364, 0.4618, 0.8205], ["Sc", 0.0646, 0.0588, 0.7092], ["O", 0.4902, 0.9925, 0.6408], ["Hf", 0.8052, 0.9977, 0.7648], ["O", 0.223, 0.7175, 0.8704], ["O", 0.9547, 0.9618, 0.7446], ["O", 0.1532, 0.9988, 0.9108], ["Hf", 0.5291, 0.8639, 0.9374], ["O", 0.8161, 0.1519, 0.6433], ["Hf", 0.1893, 0.7145, 0.9135], ["Sc", 0.1155, 0.3338, 0.7933], ["O", 0.0197, 0.729, 0.9055], ["O", 0.4929, 0.1677, 0.69], ["O", 0.9795, 0.549, 0.7427], ["Hf", 0.0056, 0.8225, 0.6644], ["O", 0.6482, 0.9862, 0.6894], ["O", 0.0287, 0.1654, 0.9136], ["O", 0.1545, 0.7921, 0.9576], ["O", 0.1637, 0.8247, 0.6385], ["Hf", 0.0417, 0.0219, 0.8164], ["Hf", 0.0185, 0.8774, 0.8778], ["Hf", 0.3267, 0.4759, 0.7275], ["O", 0.6743, 0.8398, 0.6391], ["Hf", 0.5031, 0.8282, 0.7194], ["O", 0.9948, 0.663, 0.6884], ["Hf", 0.867, 0.0391, 0.9348], ["Sc", 0.5935, 0.1281, 0.7695], ["O", 0.5046, 0.5282, 0.9619], ["Sc", 0.83, 0.498, 0.6667], ["O", 0.418, 0.085, 0.7997], ["O", 0.4898, 0.4892, 0.6405], ["O", 0.1734, 0.025, 0.8496], ["O", 0.4633, 0.358, 0.8515], ["O", 0.4455, 0.9591, 0.7484]]}, "structure_after_r2scan": {"lattice_angstrom": [[9.567, 5.524, 0.0], [-9.567, 5.524, 0.0], [0.0, 0.0, 46.684]], "sites_fractional": [["Ga", 0.9922, 0.4934, 0.6032], ["Ga", 0.1606, 0.8317, 0.5981], ["Ga", 0.9942, 0.9985, 0.6016], ["Ga", 0.1645, 0.3359, 0.6026], ["Ga", 0.3349, 0.6675, 0.5958], ["Ga", 0.3302, 0.1677, 0.6028], ["Ga", 0.4974, 0.4982, 0.601], ["Ga", 0.662, 0.8317, 0.6003], ["Ga", 0.4962, 0.9985, 0.6002], ["Ga", 0.661, 0.3318, 0.6023], ["Ga", 0.8297, 0.6644, 0.6009], ["Ga", 0.828, 0.1641, 0.6021], ["N", 0.1601, 0.6616, 0.5874], ["N", 0.3297, 0.0005, 0.5873], ["N", 0.1625, 0.1669, 0.5888], ["N", 0.3313, 0.4971, 0.5864], ["N", 0.5009, 0.8379, 0.585], ["N", 0.4978, 0.3323, 0.5873], ["N", 0.6638, 0.6648, 0.5874], ["N", 0.8306, 0.0011, 0.5872], ["N", 0.6633, 0.1669, 0.5882], ["N", 0.8285, 0.4965, 0.5877], ["N", 0.9949, 0.8328, 0.5867], ["N", 0.9953, 0.3298, 0.5881], ["Ga", 0.1644, 0.665, 0.5453], ["Ga", 0.3335, 0.0011, 0.5455], ["Ga", 0.1662, 0.167, 0.5465], ["Ga", 0.333, 0.4981, 0.545], ["Ga", 0.5015, 0.8352, 0.5443], ["Ga", 0.5, 0.3332, 0.5458], ["Ga", 0.6662, 0.6662, 0.5457], ["Ga", 0.8334, 0.0008, 0.5457], ["Ga", 0.6668, 0.1672, 0.5459], ["Ga", 0.8326, 0.4992, 0.546], ["Ga", 0.9986, 0.8335, 0.5452], ["Ga", 0.9995, 0.3328, 0.5462], ["N", 0.0, 0.5, 0.5317], ["N", 0.1667, 0.8333, 0.5317], ["N", 0.0, 0.0, 0.5317], ["N", 0.1667, 0.3333, 0.5317], ["N", 0.3333, 0.6667, 0.5317], ["N", 0.3333, 0.1667, 0.5317], ["N", 0.5, 0.5, 0.5317], ["N", 0.6667, 0.8333, 0.5317], ["N", 0.5, 0.0, 0.5317], ["N", 0.6667, 0.3333, 0.5317], ["N", 0.8333, 0.6667, 0.5317], ["N", 0.8333, 0.1667, 0.5317], ["Ga", 0.0, 0.5, 0.4897], ["Ga", 0.1667, 0.8333, 0.4897], ["Ga", 0.0, 0.0, 0.4897], ["Ga", 0.1667, 0.3333, 0.4897], ["Ga", 0.3333, 0.6667, 0.4897], ["Ga", 0.3333, 0.1667, 0.4897], ["Ga", 0.5, 0.5, 0.4897], ["Ga", 0.6667, 0.8333, 0.4897], ["Ga", 0.5, 0.0, 0.4897], ["Ga", 0.6667, 0.3333, 0.4897], ["Ga", 0.8333, 0.6667, 0.4897], ["Ga", 0.8333, 0.1667, 0.4897], ["N", 0.1667, 0.6667, 0.476], ["N", 0.3333, 1.0, 0.476], ["N", 0.1667, 0.1667, 0.476], ["N", 0.3333, 0.5, 0.476], ["N", 0.5, 0.8333, 0.476], ["N", 0.5, 0.3333, 0.476], ["N", 0.6667, 0.6667, 0.476], ["N", 0.8333, 1.0, 0.476], ["N", 0.6667, 0.1667, 0.476], ["N", 0.8333, 0.5, 0.476], ["N", 0.0, 0.8333, 0.476], ["N", 1.0, 0.3333, 0.476], ["Ga", 0.1667, 0.6667, 0.4341], ["Ga", 0.3333, 1.0, 0.4341], ["Ga", 0.1667, 0.1667, 0.4341], ["Ga", 0.3333, 0.5, 0.4341], ["Ga", 0.5, 0.8333, 0.4341], ["Ga", 0.5, 0.3333, 0.4341], ["Ga", 0.6667, 0.6667, 0.4341], ["Ga", 0.8333, 1.0, 0.4341], ["Ga", 0.6667, 0.1667, 0.4341], ["Ga", 0.8333, 0.5, 0.4341], ["Ga", 0.0, 0.8333, 0.4341], ["Ga", 1.0, 0.3333, 0.4341], ["N", 0.0, 0.5, 0.4204], ["N", 0.1667, 0.8333, 0.4204], ["N", 0.0, 0.0, 0.4204], ["N", 0.1667, 0.3333, 0.4204], ["N", 0.3333, 0.6667, 0.4204], ["N", 0.3333, 0.1667, 0.4204], ["N", 0.5, 0.5, 0.4204], ["N", 0.6667, 0.8333, 0.4204], ["N", 0.5, 0.0, 0.4204], ["N", 0.6667, 0.3333, 0.4204], ["N", 0.8333, 0.6667, 0.4204], ["N", 0.8333, 0.1667, 0.4204], ["Ga", 0.0, 0.5, 0.3785], ["Ga", 0.1667, 0.8333, 0.3785], ["Ga", 0.0, 0.0, 0.3785], ["Ga", 0.1667, 0.3333, 0.3785], ["Ga", 0.3333, 0.6667, 0.3785], ["Ga", 0.3333, 0.1667, 0.3785], ["Ga", 0.5, 0.5, 0.3785], ["Ga", 0.6667, 0.8333, 0.3785], ["Ga", 0.5, 0.0, 0.3785], ["Ga", 0.6667, 0.3333, 0.3785], ["Ga", 0.8333, 0.6667, 0.3785], ["Ga", 0.8333, 0.1667, 0.3785], ["N", 0.1667, 0.6667, 0.3648], ["N", 0.3333, 1.0, 0.3648], ["N", 0.1667, 0.1667, 0.3648], ["N", 0.3333, 0.5, 0.3648], ["N", 0.5, 0.8333, 0.3648], ["N", 0.5, 0.3333, 0.3648], ["N", 0.6667, 0.6667, 0.3648], ["N", 0.8333, 1.0, 0.3648], ["N", 0.6667, 0.1667, 0.3648], ["N", 0.8333, 0.5, 0.3648], ["N", 0.0, 0.8333, 0.3648], ["N", 1.0, 0.3333, 0.3648], ["H", 0.3333, 1.0, 0.3429], ["H", 0.1667, 0.1667, 0.3429], ["H", 0.3333, 0.5, 0.3429], ["H", 0.5, 0.8333, 0.3429], ["H", 0.6667, 0.6667, 0.3429], ["H", 0.6667, 0.1667, 0.3429], ["H", 0.8333, 0.5, 0.3429], ["H", 0.0, 0.8333, 0.3429], ["H", 1.0, 0.3333, 0.3429], ["Ga", 0.0051, 0.5002, 0.0061], ["Ga", 0.1719, 0.8312, 0.9963], ["Ga", 0.0041, 0.0032, 0.9999], ["Ga", 0.1717, 0.3319, 0.9996], ["Ga", 0.3428, 0.6709, 0.0003], ["Ga", 0.3313, 0.1628, 0.998], ["Ga", 0.5011, 0.5032, 0.9997], ["Ga", 0.6713, 0.8349, 0.9993], ["Ga", 0.5026, 1.0, 0.9998], ["Ga", 0.6662, 0.3319, 0.0063], ["Ga", 0.8359, 0.672, 0.9999], ["Ga", 0.8348, 0.1648, 0.999], ["N", 0.1718, 0.6676, 0.0133], ["N", 0.334, 0.9972, 0.0127], ["N", 0.1687, 0.167, 0.0144], ["N", 0.3342, 0.5008, 0.0143], ["N", 0.5062, 0.8356, 0.0146], ["N", 0.4999, 0.3333, 0.0131], ["N", 0.6693, 0.6677, 0.0142], ["N", 0.8366, 0.0003, 0.014], ["N", 0.6703, 0.1682, 0.0141], ["N", 0.8362, 0.5014, 0.0131], ["N", 0.0071, 0.8351, 0.0128], ["N", 0.0029, 0.3326, 0.0135], ["Ga", 0.1697, 0.6696, 0.0558], ["Ga", 0.3328, 0.9994, 0.0545], ["Ga", 0.1666, 0.1663, 0.0554], ["Ga", 0.3331, 0.5002, 0.0555], ["Ga", 0.5015, 0.8337, 0.0556], ["Ga", 0.4973, 0.3331, 0.0557], ["Ga", 0.6665, 0.6675, 0.0554], ["Ga", 0.8336, 0.9991, 0.0553], ["Ga", 0.6669, 0.1647, 0.0561], ["Ga", 0.8336, 0.5018, 0.0567], ["Ga", 0.0021, 0.8348, 0.0547], ["Ga", 0.0007, 0.3312, 0.0558], ["N", 0.0, 0.5, 0.0693], ["N", 0.1667, 0.8333, 0.0693], ["N", 0.0, 0.0, 0.0693], ["N", 0.1667, 0.3333, 0.0693], ["N", 0.3333, 0.6667, 0.0693], ["N", 0.3333, 0.1667, 0.0693], ["N", 0.5, 0.5, 0.0693], ["N", 0.6667, 0.8333, 0.0693], ["N", 0.5, 0.0, 0.0693], ["N", 0.6667, 0.3333, 0.0693], ["N", 0.8333, 0.6667, 0.0693], ["N", 0.8333, 0.1667, 0.0693], ["Ga", 0.0, 0.5, 0.1113], ["Ga", 0.1667, 0.8333, 0.1113], ["Ga", 0.0, 0.0, 0.1113], ["Ga", 0.1667, 0.3333, 0.1113], ["Ga", 0.3333, 0.6667, 0.1113], ["Ga", 0.3333, 0.1667, 0.1113], ["Ga", 0.5, 0.5, 0.1113], ["Ga", 0.6667, 0.8333, 0.1113], ["Ga", 0.5, 0.0, 0.1113], ["Ga", 0.6667, 0.3333, 0.1113], ["Ga", 0.8333, 0.6667, 0.1113], ["Ga", 0.8333, 0.1667, 0.1113], ["N", 0.1667, 0.6667, 0.125], ["N", 0.3333, 1.0, 0.125], ["N", 0.1667, 0.1667, 0.125], ["N", 0.3333, 0.5, 0.125], ["N", 0.5, 0.8333, 0.125], ["N", 0.5, 0.3333, 0.125], ["N", 0.6667, 0.6667, 0.125], ["N", 0.8333, 1.0, 0.125], ["N", 0.6667, 0.1667, 0.125], ["N", 0.8333, 0.5, 0.125], ["N", 0.0, 0.8333, 0.125], ["N", 1.0, 0.3333, 0.125], ["Ga", 0.1667, 0.6667, 0.1669], ["Ga", 0.3333, 1.0, 0.1669], ["Ga", 0.1667, 0.1667, 0.1669], ["Ga", 0.3333, 0.5, 0.1669], ["Ga", 0.5, 0.8333, 0.1669], ["Ga", 0.5, 0.3333, 0.1669], ["Ga", 0.6667, 0.6667, 0.1669], ["Ga", 0.8333, 1.0, 0.1669], ["Ga", 0.6667, 0.1667, 0.1669], ["Ga", 0.8333, 0.5, 0.1669], ["Ga", 0.0, 0.8333, 0.1669], ["Ga", 1.0, 0.3333, 0.1669], ["N", 0.0, 0.5, 0.1806], ["N", 0.1667, 0.8333, 0.1806], ["N", 0.0, 0.0, 0.1806], ["N", 0.1667, 0.3333, 0.1806], ["N", 0.3333, 0.6667, 0.1806], ["N", 0.3333, 0.1667, 0.1806], ["N", 0.5, 0.5, 0.1806], ["N", 0.6667, 0.8333, 0.1806], ["N", 0.5, 0.0, 0.1806], ["N", 0.6667, 0.3333, 0.1806], ["N", 0.8333, 0.6667, 0.1806], ["N", 0.8333, 0.1667, 0.1806], ["Ga", 0.0, 0.5, 0.2225], ["Ga", 0.1667, 0.8333, 0.2225], ["Ga", 0.0, 0.0, 0.2225], ["Ga", 0.1667, 0.3333, 0.2225], ["Ga", 0.3333, 0.6667, 0.2225], ["Ga", 0.3333, 0.1667, 0.2225], ["Ga", 0.5, 0.5, 0.2225], ["Ga", 0.6667, 0.8333, 0.2225], ["Ga", 0.5, 0.0, 0.2225], ["Ga", 0.6667, 0.3333, 0.2225], ["Ga", 0.8333, 0.6667, 0.2225], ["Ga", 0.8333, 0.1667, 0.2225], ["N", 0.1667, 0.6667, 0.2362], ["N", 0.3333, 1.0, 0.2362], ["N", 0.1667, 0.1667, 0.2362], ["N", 0.3333, 0.5, 0.2362], ["N", 0.5, 0.8333, 0.2362], ["N", 0.5, 0.3333, 0.2362], ["N", 0.6667, 0.6667, 0.2362], ["N", 0.8333, 1.0, 0.2362], ["N", 0.6667, 0.1667, 0.2362], ["N", 0.8333, 0.5, 0.2362], ["N", 0.0, 0.8333, 0.2362], ["N", 1.0, 0.3333, 0.2362], ["H", 0.3333, 1.0, 0.2581], ["H", 0.1667, 0.1667, 0.2581], ["H", 0.3333, 0.5, 0.2581], ["H", 0.5, 0.8333, 0.2581], ["H", 0.6667, 0.6667, 0.2581], ["H", 0.6667, 0.1667, 0.2581], ["H", 0.8333, 0.5, 0.2581], ["H", 0.0, 0.8333, 0.2581], ["H", 1.0, 0.3333, 0.2581], ["O", 0.8807, 0.923, 0.8508], ["O", 0.1676, 0.3773, 0.6413], ["Sc", 0.4053, 0.8873, 0.8648], ["O", 0.3158, 0.6572, 0.7365], ["O", 0.0776, 0.4142, 0.7114], ["Sc", 0.3014, 0.2023, 0.7712], ["Hf", 0.972, 0.7975, 0.7593], ["O", 0.6835, 0.8421, 0.9596], ["O", 0.1556, 0.9687, 0.6897], ["O", 0.948, 0.1175, 0.7953], ["Sc", 0.0063, 0.8317, 0.94], ["O", 0.6534, 0.4959, 0.6885], ["O", 0.7421, 0.3438, 0.7648], ["O", 0.3681, 0.6884, 0.9612], ["Hf", 0.8011, 0.972, 0.6655], ["Sc", 0.5214, 0.8054, 0.811], ["Hf", 0.4929, 0.4931, 0.8838], ["Hf", 0.6333, 0.1468, 0.6676], ["O", 0.8443, 0.1616, 0.9612], ["O", 0.6385, 0.9802, 0.7902], ["O", 0.3742, 0.698, 0.6341], ["O", 0.4747, 0.3667, 0.7926], ["O", 0.164, 0.8435, 0.741], ["O", 0.3834, 0.8589, 0.9091], ["O", 0.8473, 0.8428, 0.6899], ["O", 0.2179, 0.2301, 0.8132], ["Hf", 0.8911, 0.3424, 0.7312], ["O", 0.2231, 0.3342, 0.7587], ["Sc", 0.2116, 0.5919, 0.8376], ["O", 0.9677, 0.9699, 0.6409], ["O", 0.3542, 0.5368, 0.8555], ["O", 0.805, 0.3146, 0.6899], ["Sc", 0.6665, 0.6578, 0.7119], ["O", 0.3318, 0.3847, 0.6906], ["Hf", 0.3088, 0.806, 0.6565], ["O", 0.9846, 0.3613, 0.7691], ["O", 0.6309, 0.5008, 0.9099], ["O", 0.311, 0.1561, 0.9604], ["O", 0.4915, 0.6712, 0.6959], ["O", 0.0069, 0.0065, 0.9599], ["O", 0.9439, 0.7226, 0.8475], ["Hf", 0.9337, 0.5014, 0.7879], ["O", 0.2804, 0.5227, 0.8022], ["Sc", 0.7043, 0.8479, 0.8766], ["Hf", 0.4664, 0.3363, 0.6681], ["Hf", 0.194, 0.1738, 0.9303], ["O", 0.8352, 0.6785, 0.9613], ["O", 0.8726, 0.8381, 0.7952], ["O", 0.7805, 0.6425, 0.7462], ["O", 0.6485, 0.8289, 0.7415], ["Sc", 0.6702, 0.6476, 0.9364], ["O", 0.7674, 0.1336, 0.7435], ["O", 0.9551, 0.4576, 0.6417], ["Sc", 0.0066, 0.3361, 0.6678], ["Sc", 0.1377, 0.6526, 0.7151], ["O", 0.8478, 0.8429, 0.9096], ["O", 0.1441, 0.9843, 0.7857], ["O", 0.6457, 0.3202, 0.6432], ["Hf", 0.3612, 0.1539, 0.8364], ["O", 0.6557, 0.6554, 0.8611], ["O", 0.9671, 0.1471, 0.6871], ["O", 0.1928, 0.3367, 0.9608], ["O", 0.5234, 0.9971, 0.9621], ["Hf", 0.7783, 0.6847, 0.8257], ["Sc", 0.3474, 0.5416, 0.6608], ["Hf", 0.3213, 0.5071, 0.9373], ["Sc", 0.2596, 0.8761, 0.784], ["O", 0.4853, 0.2246, 0.749], ["O", 0.5048, 0.5057, 0.7395], ["O", 0.6852, 0.9659, 0.9091], ["O", 0.5043, 0.6598, 0.9125], ["O", 0.3459, 0.8691, 0.6971], ["O", 0.3441, 0.1937, 0.641], ["O", 0.7635, 0.529, 0.8007], ["Hf", 0.3338, 0.033, 0.7183], ["O", 0.236, 0.1335, 0.7316], ["O", 0.578, 0.6549, 0.8079], ["O", 0.436, 0.0736, 0.8613], ["O", 0.2201, 0.6185, 0.6774], ["O", 0.325, 0.3609, 0.9103], ["O", 0.1712, 0.5347, 0.9209], ["Hf", 0.6228, 0.4418, 0.7629], ["O", 0.3341, 0.7944, 0.8173], ["O", 0.5658, 0.8644, 0.8515], ["O", 0.0542, 0.7117, 0.7893], ["O", 0.8503, 0.6593, 0.64], ["Hf", 0.4101, 0.4717, 0.8193], ["O", 0.0274, 0.4573, 0.8201], ["Sc", 0.06, 0.0628, 0.7093], ["O", 0.4839, 0.9937, 0.6406], ["Hf", 0.7959, 0.9962, 0.7642], ["O", 0.2107, 0.7138, 0.8702], ["O", 0.9458, 0.9591, 0.7439], ["O", 0.1445, 0.9936, 0.9104], ["Hf", 0.5216, 0.8602, 0.9368], ["O", 0.8087, 0.152, 0.643], ["Hf", 0.1815, 0.7099, 0.913], ["Sc", 0.1033, 0.3316, 0.7939], ["O", 0.0113, 0.7247, 0.9055], ["O", 0.484, 0.167, 0.6896], ["O", 0.9699, 0.5504, 0.7428], ["Hf", 0.997, 0.8228, 0.6648], ["O", 0.6387, 0.9852, 0.689], ["O", 0.0197, 0.1582, 0.9125], ["O", 0.1483, 0.7891, 0.9575], ["O", 0.1572, 0.8255, 0.6384], ["Hf", 0.0303, 0.0181, 0.8159], ["Hf", 0.0074, 0.8706, 0.8773], ["Hf", 0.3145, 0.4735, 0.7279], ["O", 0.6701, 0.8426, 0.6386], ["Hf", 0.4951, 0.8286, 0.7193], ["O", 0.9875, 0.6629, 0.6882], ["Hf", 0.8587, 0.0348, 0.9344], ["Sc", 0.5836, 0.1271, 0.77], ["O", 0.4983, 0.5256, 0.9616], ["Sc", 0.8223, 0.4981, 0.6665], ["O", 0.4071, 0.0842, 0.7994], ["O", 0.4816, 0.4883, 0.6405], ["O", 0.1599, 0.0169, 0.8489], ["O", 0.4522, 0.3534, 0.8512], ["O", 0.4385, 0.9598, 0.748]]}, "definitions": "The barrier for holes is the channel's valence edge less the insulator's, and that for electrons is the insulator's conduction edge less the channel's. By our own rule, the glass's valence edge passes over one filled level for every 20 anions, which in oxides usually puts it 0.2 to 0.7 eV under the highest, and with nitrogen can put it further. Its conduction edge passes over up to as many empty levels that are spread over fewer than ten atoms.", "notes_on_the_results": {"known_limit": "Against 12 measured cases on GaN and SiC, ten of this method's conduction edges were within about 0.8 eV, as often high as low. MgO's was about 3 eV too low, and that of an oxide of Al and Ti 1.5 eV too high. So a change in the barrier for electrons between insulators was no better than predicting none. "}, "run_times": ["r²SCAN and HSE06 on the channel's crystal (4 atoms): 11 s on 16 vCPUs (Intel Xeon).", "melt, quench and vibrations of the glass with PET-MAD, 6 runs (98 atoms): 1,134 to 1,281 s each on 4 vCPUs (Intel Xeon).", "r²SCAN relaxation of the glass in the DFT code, 6 runs (98 atoms): 154 to 332 s each on 16 vCPUs (AMD EPYC, Intel Xeon).", "levels of the glass in the DFT code, once with HSE06 and twice with dielectric-dependent PBE0, 6 runs (98 atoms): 350 to 711 s each on 16 vCPUs (AMD EPYC, Intel Xeon).", "melt and quench of the insulator on the channel with PET-MAD, 10 runs (289 atoms): 847 to 1,602 s each on 16 vCPUs (AMD EPYC, Intel Xeon).", "r²SCAN relaxation of the stack in the DFT code, 10 runs (379 atoms): 498 to 1,521 s each on 16 vCPUs (AMD EPYC)."]}